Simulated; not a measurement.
{"material": "Ta(110) on MoO₂(100) (tugarinovite structure)", "family": "metal films on ceramics with which they would react", "design": {"metal": "Ta(110)", "substrate": "MoO2(100)"}, "interface": "Ta(110) on MoO₂(100) (tugarinovite structure)", "metal_structure": "bcc", "model": "A clean film on a clean face, at 0 K. It is strained to a common cell with at least six of its atoms to a layer, and never to a smaller one or a multiple of that, even where the two lattices match, so it usually meets the face at many different sites. The work of adhesion is the work to part them, or twice the metal's surface energy if that is less. The contact angle follows from it by the Young–Dupré equation.", "method": "r²SCAN+rVV10 with PAW at 450 eV, in the DFT code. The learned potential PET-MAD searched for the face's reconstruction and the film's placing, and DFT relaxed the lowest that it found, with the ceramic's lower half held and the film's outer layers rigid. There is no dipole correction. Each material's crystal and surface energy, and an insulator's band edges, were calculated once beforehand, and aren't among this design's timed runs.", "check_against_measurements": {"summary": "This method failed its check. On 45 pairs that would react, changes in the work of adhesion were 1.3 J/m² from those of liquid drops, mostly read at second hand, where 0.45 was allowed and predicting none gives 0.94. Under half of the large changes had the right sign. The drops' works were divided by 0.78, for temperature. A real drop lies on the products of its reaction, while this film lies on the unreacted crystal. The angle was not scored, and the height and any barrier are unchecked.", "properties": {}}, "known_limit": "There is no Hubbard U, and no spin unless the metal is a magnet, so the oxide's metal ions at the cut face may be poorly described.", "work_of_adhesion_J_per_m2": 3.1, "work_to_part_J_per_m2": 3.1, "work_to_part_before_sides_relax_J_per_m2": 4.4, "work_to_part_by_PET_MAD_J_per_m2": 2.65, "given_back_as_sides_relax_J_per_m2": {"film": 0.16, "ceramic": 1.14}, "contact_angle_degrees": 85, "metal_surface_energy_J_per_m2": 2.86, "ceramic_surface_energy_mean_of_both_faces_J_per_m2": 1.7, "first_layer_above_highest_ceramic_atom_angstrom": 1.53, "first_layer_to_nearest_ceramic_atom": {"Ta–O": {"least_angstrom": 2.02, "mean_angstrom": 2.2, "film_atoms": 11, "film_atoms_near_the_least": 10, "near_means_within_angstrom": 0.35}, "Ta–Mo": {"least_angstrom": 2.72, "mean_angstrom": 2.94, "film_atoms": 11, "film_atoms_near_the_least": 10, "near_means_within_angstrom": 0.35}}, "in_the_top_angstrom_of_a_cell_of_the_bare_face": "2 O and 2 Mo", "area_angstrom2": 82.1, "film_principal_strains": [0.0294, -0.056], "angle_as_laid_between_film_shortest_in_plane_bond_and_face_shortest_repeat_degrees": 10.9, "k_mesh": [5, 2, 1], "crystals": ["MoO₂ is indexed in P21/c, with a = 5.522 Å, b = 4.864 Å, c = 5.625 Å, β = 120.2°, as DFT relaxed it. It started from the Materials Project's entry mp-559140, which PET-MAD relaxed first."], "structure_relaxed_by_PET_MAD": {"cell_angstrom": [[0.0, 5.625, 0.0], [-14.591, 0.0, 0.0], [0.0, 0.0, 28.337]], "elements": ["O", "O", "O", "O", "O", "O", "Mo", "Mo", "Mo", "Mo", "Mo", "Mo", "O", "O", "O", "O", "O", "O", "O", "O", "O", "O", "O", "O", "Mo", "Mo", "Mo", "Mo", "Mo", "Mo", "O", "O", "O", "O", "O", "O", "O", "O", "O", "O", "O", "O", "Mo", "Mo", "Mo", "Mo", "Mo", "Mo", "O", "O", "O", "O", "O", "O", "O", "O", "O", "O", "O", "O", "Mo", "Mo", "Mo", "Mo", "Mo", "Mo", "O", "O", "O", "O", "O", "O", "Ta", "Ta", "Ta", "Ta", "Ta", "Ta", "Ta", "Ta", "Ta", "Ta", "Ta", "Ta", "Ta", "Ta", "Ta", "Ta", "Ta", "Ta", "Ta", "Ta", "Ta", "Ta", "Ta", "Ta", "Ta", "Ta", "Ta", "Ta", "Ta", "Ta", "Ta", "Ta", "Ta", "Ta", "Ta", "Ta", "Ta", "Ta", "Ta", "Ta", "Ta", "Ta", "Ta", "Ta"], "positions_angstrom": [[-8.379, 2.103, 5.5], [-3.515, 2.103, 5.5], [-13.243, 2.103, 5.5], [-8.644, 4.915, 5.5], [-3.781, 4.915, 5.5], [-13.508, 4.915, 5.5], [-7.446, 3.724, 6.249], [-2.582, 3.724, 6.249], [-12.31, 3.724, 6.249], [-9.577, 0.911, 6.249], [-4.713, 0.911, 6.249], [-14.44, 0.911, 6.249], [-5.938, 2.448, 6.699], [-1.074, 2.448, 6.699], [-10.801, 2.448, 6.699], [-6.222, 5.261, 6.699], [-1.358, 5.261, 6.699], [-11.085, 5.261, 6.699], [-8.358, 3.286, 7.858], [-3.494, 3.286, 7.858], [-13.221, 3.286, 7.858], [-8.666, 0.473, 7.859], [-3.802, 0.473, 7.859], [-13.53, 0.473, 7.859], [-7.222, 4.856, 8.401], [-2.358, 4.856, 8.401], [-12.085, 4.856, 8.401], [-4.938, 2.043, 8.402], [-0.074, 2.043, 8.402], [-9.802, 2.043, 8.402], [-5.816, 3.716, 9.159], [-0.953, 3.716, 9.159], [-10.68, 3.716, 9.159], [-6.343, 0.904, 9.159], [-1.479, 0.904, 9.159], [-11.207, 0.904, 9.159], [-8.256, 4.893, 10.201], [-3.378, 4.877, 10.199], [-13.122, 4.89, 10.224], [-8.777, 2.094, 10.195], [-3.91, 2.066, 10.197], [-13.644, 2.07, 10.217], [-7.31, 0.952, 10.951], [-2.473, 0.93, 10.968], [-12.211, 0.964, 11.026], [-9.717, 3.78, 10.976], [-4.832, 3.749, 10.964], [-14.554, 3.768, 11.02], [-5.935, 5.323, 11.554], [-1.084, 5.304, 11.604], [-10.832, 5.328, 11.564], [-6.217, 2.51, 11.534], [-1.361, 2.493, 11.589], [-11.091, 2.516, 11.578], [-8.351, 0.582, 12.576], [-3.513, 0.498, 12.639], [-13.193, 0.558, 12.729], [-8.716, 3.406, 12.656], [-3.844, 3.312, 12.661], [-13.545, 3.362, 12.699], [-7.358, 2.19, 13.163], [-2.469, 2.062, 13.197], [-12.134, 2.184, 13.278], [-4.864, 4.887, 13.196], [-0.012, 4.947, 13.273], [-9.685, 5.044, 13.203], [-5.871, 0.85, 14.23], [-0.869, 1.032, 14.111], [-10.36, 1.264, 14.147], [-6.505, 3.868, 14.004], [-1.687, 3.721, 14.161], [-11.247, 3.991, 14.15], [-8.753, 7.449, 15.711], [-7.257, 5.108, 15.55], [-6.007, 8.208, 15.629], [-11.363, 6.963, 15.915], [-9.925, 4.341, 15.852], [-13.95, 6.612, 15.705], [-12.591, 4.0, 15.727], [-16.598, 6.246, 15.804], [-15.216, 9.269, 15.878], [-19.191, 5.78, 15.865], [-17.874, 8.865, 15.724], [-7.935, 9.15, 18.023], [-6.637, 6.61, 18.057], [-5.332, 4.087, 18.07], [-10.604, 8.617, 18.144], [-9.276, 6.07, 18.093], [-13.269, 8.12, 18.114], [-11.942, 5.503, 18.174], [-15.93, 7.669, 18.124], [-14.593, 5.135, 18.144], [-18.58, 7.201, 18.107], [-17.258, 4.603, 18.118], [-8.626, 7.637, 20.506], [-7.299, 5.08, 20.506], [-5.973, 8.148, 20.506], [-11.279, 7.125, 20.506], [-9.952, 4.568, 20.506], [-13.932, 6.614, 20.506], [-12.605, 4.057, 20.506], [-16.585, 6.102, 20.506], [-15.258, 9.171, 20.506], [-19.238, 5.591, 20.506], [-17.911, 8.66, 20.506], [-7.963, 9.171, 22.837], [-6.636, 6.614, 22.837], [-5.31, 4.057, 22.837], [-10.616, 8.659, 22.837], [-9.289, 6.102, 22.837], [-13.268, 8.148, 22.837], [-11.942, 5.591, 22.837], [-15.921, 7.637, 22.837], [-14.595, 5.08, 22.837], [-18.574, 7.125, 22.837], [-17.248, 4.568, 22.837]]}, "structure_relaxed_by_DFT": {"cell_angstrom": [[0.0, 5.625, 0.0], [-14.591, 0.0, 0.0], [0.0, 0.0, 28.337]], "elements": ["O", "O", "O", "O", "O", "O", "Mo", "Mo", "Mo", "Mo", "Mo", "Mo", "O", "O", "O", "O", "O", "O", "O", "O", "O", "O", "O", "O", "Mo", "Mo", "Mo", "Mo", "Mo", "Mo", "O", "O", "O", "O", "O", "O", "O", "O", "O", "O", "O", "O", "Mo", "Mo", "Mo", "Mo", "Mo", "Mo", "O", "O", "O", "O", "O", "O", "O", "O", "O", "O", "O", "O", "Mo", "Mo", "Mo", "Mo", "Mo", "Mo", "O", "O", "O", "O", "O", "O", "Ta", "Ta", "Ta", "Ta", "Ta", "Ta", "Ta", "Ta", "Ta", "Ta", "Ta", "Ta", "Ta", "Ta", "Ta", "Ta", "Ta", "Ta", "Ta", "Ta", "Ta", "Ta", "Ta", "Ta", "Ta", "Ta", "Ta", "Ta", "Ta", "Ta", "Ta", "Ta", "Ta", "Ta", "Ta", "Ta", "Ta", "Ta", "Ta", "Ta", "Ta", "Ta", "Ta", "Ta"], "positions_angstrom": [[-8.379, 2.103, 5.5], [-3.515, 2.103, 5.5], [-13.243, 2.103, 5.5], [-8.644, 4.915, 5.5], [-3.781, 4.915, 5.5], [-13.508, 4.915, 5.5], [-7.446, 3.724, 6.249], [-2.582, 3.724, 6.249], [-12.31, 3.724, 6.249], [-9.577, 0.911, 6.249], [-4.713, 0.911, 6.249], [-14.44, 0.911, 6.249], [-5.938, 2.448, 6.699], [-1.074, 2.448, 6.699], [-10.801, 2.448, 6.699], [-6.222, 5.261, 6.699], [-1.358, 5.261, 6.699], [-11.085, 5.261, 6.699], [-8.358, 3.286, 7.858], [-3.494, 3.286, 7.858], [-13.221, 3.286, 7.858], [-8.666, 0.473, 7.859], [-3.802, 0.473, 7.859], [-13.53, 0.473, 7.859], [-7.222, 4.856, 8.401], [-2.358, 4.856, 8.401], [-12.085, 4.856, 8.401], [-4.938, 2.043, 8.402], [-0.074, 2.043, 8.402], [-9.802, 2.043, 8.402], [-5.816, 3.716, 9.159], [-0.953, 3.716, 9.159], [-10.68, 3.716, 9.159], [-6.343, 0.904, 9.159], [-1.479, 0.904, 9.159], [-11.207, 0.904, 9.159], [-8.241, 4.885, 10.199], [-3.372, 4.87, 10.198], [-13.106, 4.896, 10.217], [-8.781, 2.081, 10.202], [-3.922, 2.058, 10.2], [-13.635, 2.074, 10.207], [-7.307, 0.95, 10.955], [-2.464, 0.932, 10.978], [-12.185, 0.966, 11.007], [-9.704, 3.769, 10.978], [-4.838, 3.753, 10.97], [-14.557, 3.768, 10.986], [-5.908, 5.336, 11.556], [-1.049, 5.332, 11.547], [-10.787, 5.352, 11.542], [-6.248, 2.526, 11.512], [-1.371, 2.515, 11.549], [-11.104, 2.546, 11.554], [-8.341, 0.523, 12.557], [-3.481, 0.446, 12.61], [-13.195, 0.55, 12.661], [-8.686, 3.346, 12.619], [-3.842, 3.26, 12.601], [-13.524, 3.342, 12.614], [-7.325, 2.108, 13.187], [-2.464, 2.056, 13.185], [-12.157, 2.165, 13.242], [-4.832, 4.846, 13.206], [0.02, 4.915, 13.218], [-9.669, 4.978, 13.192], [-5.906, 0.803, 14.187], [-0.943, 0.924, 14.013], [-10.455, 1.178, 14.061], [-6.477, 3.806, 13.969], [-1.521, 3.704, 13.969], [-11.228, 3.902, 14.087], [-8.814, 7.423, 15.644], [-7.294, 5.111, 15.504], [-6.044, 8.172, 15.617], [-11.427, 6.857, 15.866], [-9.985, 4.314, 15.81], [-14.004, 6.517, 15.67], [-12.677, 3.896, 15.683], [-16.644, 6.124, 15.729], [-15.287, 9.155, 15.802], [-19.213, 5.735, 15.819], [-17.95, 8.77, 15.695], [-7.994, 9.098, 17.988], [-6.69, 6.563, 18.018], [-5.387, 4.041, 18.029], [-10.642, 8.54, 18.083], [-9.318, 6.009, 18.045], [-13.315, 8.049, 18.062], [-12.0, 5.426, 18.123], [-15.972, 7.572, 18.075], [-14.642, 5.044, 18.081], [-18.62, 7.149, 18.06], [-17.308, 4.525, 18.065], [-8.672, 7.573, 20.42], [-7.345, 5.016, 20.42], [-6.019, 8.085, 20.42], [-11.324, 7.062, 20.42], [-9.998, 4.505, 20.42], [-13.977, 6.55, 20.42], [-12.651, 3.994, 20.42], [-16.63, 6.039, 20.42], [-15.304, 9.107, 20.42], [-19.283, 5.528, 20.42], [-17.957, 8.596, 20.42], [-8.008, 9.107, 22.75], [-6.682, 6.55, 22.75], [-5.355, 3.994, 22.75], [-10.661, 8.596, 22.75], [-9.335, 6.039, 22.75], [-13.314, 8.084, 22.75], [-11.988, 5.528, 22.75], [-15.967, 7.573, 22.75], [-14.641, 5.016, 22.75], [-18.62, 7.062, 22.75], [-17.294, 4.505, 22.75]]}, "notes_on_the_results": {"warnings": ["The ceramic's top, from which the height is taken, is at its highest O, and 0.31 Å above the bare face's. Of the atoms in its outer 1 Å, 4 of 6 O have risen by 0.14 to 0.31 Å and 1 of 6 Mo has risen by 0.12 Å. The rest have kept their heights within 0.1 Å.", "By PET-MAD's energies of known phases, these two would react, by 0.78 eV an atom. This is their contact before any new phase has grown."]}, "run_times": ["search of a film's placings with PET-MAD (116 atoms): 145 s on 16 vCPUs (AMD EPYC).", "r²SCAN+rVV10 relaxation of a slab, 5 runs (44 to 116 atoms): 44 to 1,328 s each on 16 vCPUs (AMD EPYC, Intel Xeon)."]}